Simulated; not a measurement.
{"formula": "YPt2Al", "space_group": "Pnma", "property": "relaxed structure and formation energy", "method": {"name": "r²SCAN", "program": "our DFT code", "known_error": "On alloys and other crystals with few anions or none in our tests, it missed measured formation enthalpies by 0.05 eV per atom and volumes by 1.5% on average. Its competing phases and elements may have used any of our builds. Put on one zero, their energies agreed within 0.13 meV per atom in nine of ten, but about one magnetic run in fifty ended in another state."}, "notes": ["A learned potential took the relaxation's first steps, and DFT finished it. No distortion of lower symmetry was looked for, except any that an order of spins or orbitals brings, so the crystal may be unstable against one.", "The values with spin–orbit coupling rest on a further run, with no atom moved. All the others leave it out. In our tests on six compounds, our DFT code and VASP differed by 0.01 eV per atom on average in the coupling's effect on the formation energy.", "The hull is built from a list of measured and predicted phases of these elements, in the same method. Most of those were relaxed by a learned potential and then loosely by DFT, which in a few left the potential's cell as it was.", "In our tests the cohesive energies of 22 transition metals missed by 0.4 eV per atom on average, and a compound carries its elements' errors in proportion.", "The states at the Fermi level are averaged over about 0.1 eV.", "The formation energy is relative to hcp Y (ferromagnetic in r²SCAN, unlike the real metal; the moments lower that metal by about 40 meV per Y atom), fcc Pt and fcc Al."], "structure": {"cell": {"a": 7.252, "b": 7.034, "c": 5.704}, "sites": [["Y", "4c", 0.0256, 0.25, 0.1486], ["Pt", "8d", 0.1843, 0.0513, 0.5865], ["Al", "4c", 0.3847, 0.25, 0.8553]], "relaxed_in": "r²SCAN", "before_relaxation": {"source": "a calculated one from the Alexandria database", "space_group": "Pnma", "cell": {"a": 7.287, "b": 7.095, "c": 5.722}, "sites": [["Y", "4c", 0.0259, 0.25, 0.147], ["Pt", "8d", 0.1847, 0.0513, 0.5865], ["Al", "4c", 0.3855, 0.25, 0.8559]]}}, "values": {"formation_energy_eV_per_atom": -1.241, "energy_above_hull_meV_per_atom": 40, "cohesive_energy_eV_per_atom": 6.01, "band_gap_eV": 0.0, "states_at_fermi_level_per_eV_per_atom": 0.5, "unenhanced_sommerfeld_coefficient_mJ_per_K2_per_mol_of_atoms": 1.18, "density_g_per_cm3": 11.55, "volume_Å3_per_atom": 18.18, "magnetic_order": "none", "formation_energy_with_spin_orbit_eV_per_atom": -1.215, "band_gap_with_spin_orbit_eV": 0.0, "states_at_fermi_level_with_spin_orbit_per_eV_per_atom": 0.5, "dimensions_of_bonding": 3, "is_polar": false, "nearest_neighbours_Å": {"Pt–Al": 2.53, "Y–Pt": 3.01}, "neighbours": {"Y": "8 Pt at 3.01 to 3.14 Å and 3 Al (1 at 3.01, 1 at 3.05 and 1 at 3.10 Å)", "Pt": "3 Al (1 at 2.53, 1 at 2.55 and 1 at 2.60 Å), 4 Pt (1 at 2.79, 1 at 2.94 and 2 at 3.09 Å) and 4 Y at 3.01 to 3.14 Å", "Al": "6 Pt (2 at 2.53, 2 at 2.55 and 2 at 2.60 Å) and 3 Y (1 at 3.01, 1 at 3.05 and 1 at 3.10 Å)"}, "shortest_distances_of_other_pairs_Å": {"Y–Y": 3.81, "Al–Al": 3.82}, "lowest_mixture_of_other_formulas": [{"formula": "YPt3Al2", "space_group": "P6_3/mmc", "share_of_atoms": 0.75, "formation_energy_eV_per_atom": -1.257, "structure_is_from": "OQMD"}, {"formula": "YPt", "space_group": "Pnma", "share_of_atoms": 0.25, "formation_energy_eV_per_atom": -1.351, "structure_is_from": "the Materials Project"}], "energy_above_that_mixture_meV_per_atom": 40}, "notes_on_the_results": {"notes": ["Another structure of this formula, one built by analogy with a form of YPd₂Al, in space group P6_3/mmc, lies 21 meV per atom below the crystal. That structure has a formation energy of −1.262 eV per atom and 18.7 Å³ per atom, and is listed with 8 atoms in its primitive cell. On its own mesh of k-points, that structure's gap is zero in r²SCAN.", "No lower state came from starting with parallel or opposed spins."]}, "run_times": {"relaxation_and_ground_state": ["The learned potential PET-MAD, first guess at the structure, which DFT may not use (16 atoms): 13 s on 4 vCPUs (Intel Xeon).", "Our DFT code, r²SCAN single point, 3 runs (16 atoms): from 19 s (108 k-points, light settings) to 22 s (36 k-points, spin-polarised) on 4 vCPUs (Intel Xeon), summing to 61 s.", "Our DFT code, r²SCAN single point, 9 runs: from 6 s (16 atoms, 120 k-points, spin-polarised, light settings) to 41 s (32 atoms, 54 k-points, spin-polarised, light settings) on 16 vCPUs, summing to 2.6 min.", "Our DFT code, r²SCAN relaxation (16 atoms, 128 k-points, 6 steps): 9 s on 16 vCPUs (AMD EPYC).", "Our DFT code, r²SCAN single point with band energies (16 atoms, 160 k-points, bands at 170 k-points): 27 s on 16 vCPUs (Intel Xeon).", "Our DFT code, r²SCAN single point with density of states (16 atoms, 64 k-points, 512-point k-mesh for the density of states): 6 s on 16 vCPUs (AMD EPYC).", "Our DFT code, r²SCAN+SOC single point with density of states (16 atoms, 64 k-points, 512-point k-mesh for the density of states): 1.8 min on 16 vCPUs (Intel Xeon).", "Together these used 87 vCPU-minutes."]}}